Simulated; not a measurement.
{"formula": "AgGaGeSe4", "space_group": "I-4", "property": "phonon spectrum", "method": {"name": "harmonic phonons by finite displacements in r²SCAN+rVV10", "program": "The DFT code for the forces and phonopy 4.13 for the interpolation, with our own scripts for the force constants and sums", "known_error": "In our tests of r²SCAN on insulators without moments, the highest optical frequency at Γ, without any longitudinal shift, was typically 1.3% from the measured one (91 crystals) and the entropy at 298 K 1.2% (62), with nine in ten within about 6 and 4%, but one soft polar mode was 30% too low."}, "notes": ["The force constants are from frozen waves at 4 distinct wavevectors, on a superlattice that is at least 11 Å across.", "The LO–TO splitting is from Born charges and ε∞ found by perturbation theory with r²SCAN.", "The optical frequencies at Γ are without the shift of the longitudinal modes.", "The sums over the modes are given whether or not the crystal survives to each temperature, and leave out anharmonicity and thermal expansion.", "An instability between the calculated wavevectors could be missed, as could a weak one to a uniform strain.", "The Debye temperature is that of a Debye spectrum with the same mean frequency, and can lie far from the usual one, which rests on the sound waves.", "The dispersion's lines are in the reciprocal axes of the conventional cell, and run from Γ up to the wave that doubles the primitive cell. A point with * is interpolated, which is least sure for the lowest branches, and can make a real mode imaginary. At ζ = 0 the longitudinal modes have their shift for that direction.", "Wavevectors q are in the reciprocal axes of the conventional cell.", "The remaining notes are on the crystal's structure and ground state.", "r²SCAN+rVV10 puts Cu's and Ag's filled d levels too high, so such a compound's gap is typically 0.6 to 1.1 eV too narrow, and can close."], "structure": {"cell": {"a": 5.765, "c": 10.458}, "sites": [["Ag", "2a", 0, 0, 0], ["Ga", "2c", 0, 0.5, 0.25], ["Ge", "2b", 0, 0, 0.5], ["Se", "8g", 0.2207, 0.2409, 0.6383]], "relaxed_in": "r²SCAN+rVV10", "starting_structure": "a calculated one, made by putting other elements into a structure from the Materials Project or the Crystallography Open Database and relaxing it with the learned potential PET-OMat"}, "values": {"has_imaginary_modes": false, "highest_frequency_cm-1": 292, "optical_frequencies_at_gamma_cm-1": [49, 49, 68, 106, 106, 121, 134, 149, 149, 167, 178, 208, 210, 245, 245, 268, 268, 280], "highest_longitudinal_frequency_at_gamma_cm-1": 291, "frequencies_at_zone_boundary_cm-1": {"q = (1/2, 0, 1/2)": [36, 47, 52, 59, 63, 79, 94, 102, 117, 132, 135, 150, 168, 181, 202, 212, 247, 255, 272, 278, 285], "q = (1/2, 1/2, 0)": [40, 45, 47, 51, 61, 67, 87, 96, 126, 145, 145, 147, 164, 187, 204, 213, 246, 256, 268, 279, 285], "q = (0, 0, 1)": [40, 40, 58, 66, 66, 88, 88, 92, 98, 135, 149, 149, 156, 181, 204, 226, 244, 244, 282, 282, 292]}, "dispersion_cm-1": {"(ζ, 0, 0)": {"ζ = 0": [0, 0, 0, 49, 50, 68, 106, 107, 121, 134, 149, 152, 167, 178, 208, 210, 245, 255, 268, 280, 282], "ζ = 1/4*": [29, 30, 43, 49, 57, 69, 97, 104, 122, 132, 141, 152, 170, 180, 205, 209, 246, 255, 270, 279, 283], "ζ = 1/2*": [42, 50, 51, 56, 65, 76, 89, 101, 120, 132, 134, 152, 168, 182, 202, 212, 247, 255, 274, 278, 283], "ζ = 3/4*": [43, 48, 56, 62, 63, 82, 89, 96, 109, 135, 142, 149, 161, 182, 202, 220, 246, 250, 278, 283, 286], "ζ = 1": [40, 40, 58, 66, 66, 88, 88, 92, 98, 135, 149, 149, 156, 181, 204, 226, 244, 244, 282, 282, 292]}, "(ζ, ζ, 0)": {"ζ = 0": [0, 0, 0, 49, 50, 68, 106, 107, 121, 134, 149, 152, 167, 178, 208, 210, 245, 255, 268, 280, 282], "ζ = 1/8*": [20, 23, 33, 50, 53, 68, 102, 104, 123, 133, 147, 149, 170, 179, 207, 209, 245, 255, 270, 279, 282], "ζ = 1/4*": [35, 41, 50, 52, 60, 69, 92, 98, 123, 132, 145, 148, 172, 181, 205, 210, 246, 255, 272, 278, 282], "ζ = 3/8*": [42, 46, 50, 52, 63, 68, 87, 95, 124, 138, 145, 147, 169, 185, 204, 212, 246, 256, 270, 278, 284], "ζ = 1/2": [40, 45, 47, 51, 61, 67, 87, 96, 126, 145, 145, 147, 164, 187, 204, 213, 246, 256, 268, 279, 285]}, "(0, 0, ζ)": {"ζ = 0": [0, 0, 0, 49, 49, 69, 106, 106, 126, 134, 149, 149, 171, 178, 208, 224, 245, 245, 268, 268, 291], "ζ = 1/4*": [16, 16, 28, 51, 51, 69, 104, 104, 121, 136, 149, 149, 168, 179, 207, 225, 245, 245, 270, 270, 291], "ζ = 1/2*": [31, 31, 51, 54, 54, 71, 99, 99, 112, 138, 149, 149, 162, 180, 206, 225, 245, 245, 275, 275, 291], "ζ = 3/4*": [39, 39, 57, 61, 61, 83, 92, 92, 104, 136, 149, 149, 158, 181, 205, 226, 245, 245, 280, 280, 292], "ζ = 1": [40, 40, 58, 66, 66, 88, 88, 92, 98, 135, 149, 149, 156, 181, 204, 226, 244, 244, 282, 282, 292]}}, "density_of_states": {"bin_width_cm-1": 20, "percent_of_modes": [0, 3, 16, 8, 8, 3, 9, 8, 5, 4, 9, 0, 10, 9, 6]}, "mean_frequency_cm-1": 150, "mean_frequency_by_element_cm-1": {"Ag": 80, "Ga": 171, "Ge": 201, "Se": 150}, "debye_temperature_of_the_mean_frequency_K": 289, "widest_gap_cm-1": 19, "branch_groups": [{"branches": 14, "range_cm-1": [0, 188], "kinetic_energy_percent": {"Se": 60, "Ag": 21}}, {"branches": 2, "range_cm-1": [201, 226], "kinetic_energy_percent": {"Se": 77, "Ga": 22}}, {"branches": 2, "range_cm-1": [245, 256], "kinetic_energy_percent": {"Ga": 51, "Se": 45}}, {"branches": 3, "range_cm-1": [267, 292], "kinetic_energy_percent": {"Ge": 56, "Se": 38}}], "zero_point_energy_meV_per_atom": 28.0, "vibrational_free_energy_meV_per_atom": {"50 K": 27, "100 K": 21, "200 K": -2, "298 K": -37, "600 K": -186, "1000 K": -443}, "vibrational_entropy_J_per_K_mol_atoms": {"50 K": 6.3, "100 K": 15.4, "200 K": 29.1, "298 K": 38.3, "600 K": 55.2, "1000 K": 67.8}, "isochoric_heat_capacity_J_per_K_mol_atoms": {"50 K": 9.5, "100 K": 16.9, "200 K": 22.2, "298 K": 23.6, "600 K": 24.6, "1000 K": 24.8}, "isochoric_specific_heat_at_298_K_J_per_g_K": 0.292, "mean_on_site_force_constant_N_per_m": {"Ag": 54, "Ga": 149, "Ge": 211, "Se": 130}, "rms_displacement_along_one_axis_at_298_K_Å": {"Ag": 0.15, "Ga": 0.115, "Ge": 0.101, "Se": 0.113}, "rms_displacement_along_one_axis_at_0_K_Å": {"Ag": 0.051, "Ga": 0.046, "Ge": 0.042, "Se": 0.045}, "rms_displacement_by_axis_at_298_K_Å": {"Ag": {"c": 0.15, "perpendicular to c": 0.15}, "Ga": {"c": 0.106, "perpendicular to c": 0.118}, "Ge": {"c": 0.1, "perpendicular to c": 0.101}, "Se": {"c": 0.114, "perpendicular to c": 0.112}}}, "ground_state": {"method": "r²SCAN+rVV10", "program": "dft", "energy_above_hull_meV_per_atom": 0, "magnetic_order": "none"}, "notes_on_the_results": {"notes": ["The zone's boundary is listed only where a wave doubles the cell. The softest mode there has 49% of its kinetic energy on Se, 29% on Ag and 13% on Ga."]}, "run_times": {"this_property": ["r²SCAN+rVV10 single point, 13 runs (7 atoms, 128 k-points): 13 to 27 s each on 4 vCPUs (AMD EPYC), summing to 4.5 min.", "r²SCAN+rVV10 single point, 38 runs (14 atoms, 64 k-points): 11 to 18 s each on 16 vCPUs (AMD EPYC), summing to 9.6 min.", "r²SCAN DFPT permittivity and Born charges with their ground state (7 atoms, 5×5×5 k-mesh, further k-points of its own for the field's response): 25 s on 16 vCPUs (AMD EPYC).", "phonopy, phonon spectrum and thermal properties from given force constants (7 atoms): 2 s on 4 vCPUs (AMD EPYC).", "phonopy, phonon density of states from given force constants (7 atoms): 2 s on 4 vCPUs (AMD EPYC).", "phonopy, phonon dispersion from given force constants (7 atoms): 2 s on 4 vCPUs (AMD EPYC).", "Together these used 3.0 vCPU-hours."]}}